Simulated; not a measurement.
{"material": "amorphous SiO₂/largely crystalline HfO₂ with an oxide layer of 75% Ce and 25% V", "family": "dipole layers between amorphous silica and largely crystalline hafnia", "design": {"dopant": "V", "codopant": "Ce", "share": 75}, "added_cations_1e14_per_cm2": {"Ce": 5.44, "V": 1.81}, "method": "Learned potentials made this structure. NEP89 quenched the two films, and PET-MAD relaxed them, and then, with every mass set to 25 u, melted the middle of the stack at 5000 K, held it at 3200 K for 4.5 ps, cooled it to 1400 K in 9 ps and then to 100 K, and relaxed it. r²SCAN at 500 eV (PAW, Γ point, dipole correction) then relaxed it for up to 12 steps, towards 0.12 eV/Å. Atoms tagged 0 stayed where the potentials put them, and those tagged 2 moved as one body. The undoped stacks' and crystalline oxides' values were calculated beforehand in the DFT code, with the same PAW files. A threshold shift is the vacuum step of a blank, which is the same stack with a layer of HfO₂, less this stack's.", "check_against_measurements": "This method missed its check: for six elements, differences between mean shifts were 0.32 V off, where 0.25 was allowed and predicting no change gives 0.44. That supports a large change's direction, and not its size. The other quantities are unchecked. No measured shift was compared for Ce. No measured shift was compared for V.", "limits": "There is no silicon channel, gate metal or fixed charge, and the layer was put at the interface by hand. The potentials have no explicit long-range electrostatics. PET-MAD's energies favour large dipoles more than r²SCAN's do, so it probably exaggerates differences between layers. The slab's free faces can set its gap. The melt's height is fixed by an assumed volume for each oxide, which the added thickness mostly repeats.", "note": "This is one small glass. Its step scatters from glass to glass by 0.6 to 1.2 V, depending on the layer, so only the mean of many is a prediction. A state's shares are as the DFT code divides it among the atoms, and another division would give other shares.", "zero_of_the_shifts": "The blank only adds HfO₂ to HfO₂, which should shift nothing, yet its vacuum step lies 0.26 ± 0.05 V from that of the stack with no layer, for an unknown cause. So the zero of these shifts is unsure by about that much, and those from the blank were mostly more negative than the measured ones.", "threshold_shift_of_all_cells_V": {"mean": -0.461, "standard_error": 0.061, "cells": 122, "mean_from_the_stack_with_no_layer": -0.198}, "r2SCAN": {"vacuum_step_hafnia_less_silica_eV": -0.291, "slab_gap_eV": 1.218, "highest_filled_state_shares": {"Si": 0.0, "O": 0.95, "Hf": 0.05, "Ce": 0.0, "V": 0.0}, "lowest_empty_state_shares": {"Si": 0.0, "O": 0.03, "Hf": 0.0, "Ce": 0.96, "V": 0.0}, "threshold_shift_V": -1.127, "largest_force_left_eV_per_angstrom": 0.624, "dopants": {"Ce": {"effective_coordination_number": 4.62, "oxygen_bond_angstrom": 2.214, "share_of_its_oxygens_on_Si": 0.39, "share_of_its_oxygens_on_Hf": 0.61}, "V": {"effective_coordination_number": 4.31, "oxygen_bond_angstrom": 1.794, "share_of_its_oxygens_on_Si": 0.0, "share_of_its_oxygens_on_Hf": 0.78}}, "Si_O_Si_bridges": 42, "oxygens_on_one_Si": 12, "O_O_bonds": 0}, "structure_from_the_learned_potentials": {"cell_angstrom": [10.5, 10.5, 30.0], "elements": "Si O O Si Si Si Si O O Si Si O Si O O O O O O Si O O Si O O O O Si O Si O Si O O O O O O Si O O O Si O Si O Si Si O Si O Si Si O O Si O O O O O O O Si O Si O O O O O O O O O Hf Hf Hf O O O Hf O Hf O Hf O Hf Hf Hf O O O Hf O O Hf Hf O O Hf Hf O O O Hf O O Hf O O Hf O O O O O Hf Hf O O Hf O O Hf O O Hf Hf O O O O O O O O O O O Hf O O O O O O Ce V O O O O O O O O V O Ce Ce Ce O O O O O Ce Ce", "tags": "0001100000110101011101100110010111110111010011111000110111100100101010101212122222122221221121121121212111221112112121221122122221112112112111221111111111111111111111111", "positions_angstrom": [[0.76, 0.581, 6.175], [4.452, 4.374, 8.341], [8.65, 3.185, 7.064], [0.271, 4.391, 13.416], [8.951, 5.58, 10.146], [4.683, 7.5, 6.874], [5.706, 1.906, 6.267], [0.191, 9.733, 6.881], [2.17, 0.05, 5.522], [8.631, 1.666, 6.475], [2.841, 9.469, 11.994], [4.501, 6.086, 10.229], [9.533, 9.768, 8.024], [6.305, 5.236, 12.681], [4.379, 6.017, 6.261], [9.405, 3.409, 18.71], [1.183, 1.844, 7.1], [1.188, 1.848, 10.646], [6.055, 3.922, 10.441], [8.81, 1.878, 12.923], [5.341, 3.475, 6.002], [5.754, 10.411, 9.774], [1.804, 4.486, 15.973], [3.704, 10.429, 7.777], [3.813, 7.754, 8.23], [4.248, 10.319, 11.938], [1.385, 10.035, 11.57], [9.352, 4.511, 7.667], [2.787, 3.875, 6.364], [1.035, 6.317, 11.288], [4.206, 8.718, 5.884], [6.971, 4.062, 11.783], [10.227, 10.159, 9.502], [7.496, 6.894, 18.456], [1.953, 2.78, 19.23], [6.877, 9.998, 12.349], [7.197, 1.58, 5.724], [7.612, 5.155, 20.448], [4.602, 4.493, 9.964], [8.348, 4.915, 11.459], [8.646, 0.603, 7.717], [3.472, 3.678, 10.833], [1.56, 3.396, 7.311], [2.054, 3.38, 8.856], [3.412, 7.198, 9.764], [0.925, 4.824, 11.952], [3.529, 9.865, 15.042], [2.553, 2.531, 10.099], [3.256, 8.41, 10.81], [7.62, 7.162, 8.023], [9.89, 1.242, 5.481], [4.726, 0.668, 8.807], [5.657, 9.794, 11.294], [9.842, 3.105, 13.153], [8.622, 8.436, 8.02], [0.288, 0.484, 10.841], [7.69, 6.56, 9.586], [3.645, 1.405, 9.75], [2.816, 3.327, 16.504], [9.582, 4.357, 9.264], [0.354, 4.46, 7.032], [8.457, 1.093, 14.321], [4.675, 0.869, 5.547], [4.265, 4.461, 6.716], [9.532, 0.889, 11.798], [3.661, 10.243, 6.152], [1.97, 6.423, 9.942], [8.454, 5.859, 7.439], [1.405, 7.348, 12.463], [5.608, 1.663, 7.884], [1.357, 3.905, 14.523], [6.298, 7.531, 7.136], [9.022, 3.696, 15.865], [6.443, 1.475, 24.516], [3.028, 0.667, 15.841], [5.005, 1.474, 22.991], [6.109, 5.278, 19.08], [10.261, 4.969, 22.986], [6.118, 10.223, 22.704], [8.888, 4.968, 24.455], [3.592, 6.729, 22.511], [10.255, 1.473, 22.988], [7.667, 8.712, 20.02], [5.003, 8.475, 22.996], [3.59, 10.227, 22.508], [7.591, 10.222, 24.088], [8.85, 3.214, 22.503], [3.472, 6.767, 20.374], [7.593, 6.722, 24.089], [7.594, 3.219, 24.086], [0.719, 4.674, 17.195], [2.315, 6.025, 15.745], [3.632, 8.479, 24.468], [3.76, 3.353, 20.124], [5.605, 8.271, 16.974], [8.843, 6.724, 22.504], [3.801, 10.024, 20.352], [0.933, 8.463, 19.168], [1.191, 8.474, 24.516], [10.042, 4.733, 20.872], [2.341, 6.724, 24.093], [8.688, 6.9, 20.304], [6.126, 3.222, 22.695], [6.644, 1.62, 17.354], [4.315, 1.874, 18.391], [8.428, 3.149, 20.429], [0.877, 3.221, 22.695], [6.449, 4.97, 24.516], [9.041, 10.272, 20.34], [5.588, 10.108, 19.028], [5.117, 10.074, 14.793], [2.342, 3.222, 24.09], [4.817, 5.714, 16.054], [4.795, 8.413, 20.935], [0.87, 6.724, 22.702], [6.904, 4.493, 17.428], [0.868, 10.225, 22.702], [3.732, 7.08, 17.025], [2.338, 10.225, 24.092], [8.884, 8.474, 24.459], [2.485, 10.221, 18.76], [6.176, 5.755, 14.636], [3.634, 1.474, 24.465], [3.599, 3.22, 22.507], [2.321, 1.409, 17.568], [6.118, 6.725, 22.705], [1.197, 4.971, 24.516], [10.255, 8.474, 22.988], [5.01, 4.971, 22.992], [2.289, 8.495, 20.647], [9.853, 1.577, 20.915], [7.773, 9.526, 17.29], [8.84, 10.224, 22.502], [4.841, 6.891, 18.864], [7.645, 1.146, 19.777], [6.444, 8.473, 24.519], [10.195, 9.969, 18.784], [4.831, 5.07, 20.87], [1.191, 1.477, 24.517], [10.355, 7.573, 16.301], [0.728, 4.467, 19.268], [10.113, 8.444, 20.869], [3.637, 4.973, 24.461], [8.884, 1.468, 24.461], [6.152, 7.664, 13.792], [10.226, 6.615, 19.011], [8.719, 8.486, 13.623], [7.5, 7.548, 12.131], [6.724, 8.658, 18.2], [7.453, 2.611, 12.303], [5.914, 8.21, 10.973], [2.344, 7.101, 18.49], [4.339, 4.387, 18.452], [6.274, 3.078, 19.705], [4.514, 1.419, 20.839], [7.791, 6.431, 15.446], [0.479, 1.499, 16.892], [6.025, 1.401, 18.904], [10.154, 5.743, 14.077], [0.779, 7.601, 14.588], [5.091, 3.393, 16.558], [7.149, 9.586, 14.635], [5.986, 3.723, 14.813], [2.696, 9.395, 13.65], [10.021, 6.672, 10.673], [3.042, 8.582, 15.935], [2.339, 5.032, 20.36], [8.997, 5.643, 16.862], [9.033, 1.955, 16.745]]}, "structure_after_r2SCAN": {"cell_angstrom": [10.5, 10.5, 30.0], "elements": "Si O O Si Si Si Si O O Si Si O Si O O O O O O Si O O Si O O O O Si O Si O Si O O O O O O Si O O O Si O Si O Si Si O Si O Si Si O O Si O O O O O O O Si O Si O O O O O O O O O Hf Hf Hf O O O Hf O Hf O Hf O Hf Hf Hf O O O Hf O O Hf Hf O O Hf Hf O O O Hf O O Hf O O Hf O O O O O Hf Hf O O Hf O O Hf O O Hf Hf O O O O O O O O O O O Hf O O O O O O Ce V O O O O O O O O V O Ce Ce Ce O O O O O Ce Ce", "tags": "0001100000110101011101100110010111110111010011111000110111100100101010101212122222122221221121121121212111221112112121221122122221112112112111221111111111111111111111111", "positions_angstrom": [[0.76, 0.581, 6.175], [4.452, 4.374, 8.341], [8.65, 3.185, 7.064], [0.168, 4.283, 13.231], [8.892, 5.559, 10.12], [4.683, 7.5, 6.874], [5.706, 1.906, 6.267], [0.191, 9.733, 6.881], [2.17, 0.05, 5.522], [8.631, 1.666, 6.475], [2.802, 9.426, 11.915], [4.423, 6.051, 10.264], [9.533, 9.768, 8.024], [6.298, 4.908, 12.787], [4.379, 6.017, 6.261], [9.123, 3.055, 18.415], [1.183, 1.844, 7.1], [1.169, 1.799, 10.622], [5.997, 3.895, 10.386], [8.717, 1.762, 12.792], [5.341, 3.475, 6.002], [5.766, 10.448, 9.794], [1.621, 4.129, 15.735], [3.704, 10.429, 7.777], [3.813, 7.754, 8.23], [4.172, 10.303, 11.864], [1.329, 10.0, 11.605], [9.352, 4.511, 7.667], [2.787, 3.875, 6.364], [0.976, 6.228, 11.152], [4.206, 8.718, 5.884], [6.926, 3.899, 11.71], [10.254, 10.123, 9.472], [7.394, 6.443, 18.249], [1.715, 2.373, 18.951], [6.75, 9.762, 12.405], [7.197, 1.58, 5.724], [7.4, 4.692, 20.19], [4.538, 4.466, 9.962], [8.231, 4.877, 11.396], [8.646, 0.603, 7.717], [3.425, 3.653, 10.852], [1.56, 3.396, 7.311], [2.054, 3.38, 8.856], [3.368, 7.164, 9.721], [0.8, 4.726, 11.775], [3.486, 9.565, 14.958], [2.526, 2.507, 10.095], [3.118, 8.4, 10.704], [7.62, 7.162, 8.023], [9.89, 1.242, 5.481], [4.726, 0.668, 8.807], [5.601, 9.752, 11.276], [9.65, 3.079, 12.966], [8.622, 8.436, 8.02], [0.277, 0.435, 10.814], [7.627, 6.541, 9.567], [3.636, 1.412, 9.731], [2.537, 2.922, 16.287], [9.582, 4.357, 9.264], [0.354, 4.46, 7.032], [8.407, 1.079, 14.233], [4.675, 0.869, 5.547], [4.265, 4.461, 6.716], [9.491, 0.78, 11.733], [3.661, 10.243, 6.152], [1.927, 6.359, 9.826], [8.454, 5.859, 7.439], [1.4, 7.19, 12.362], [5.608, 1.663, 7.884], [1.245, 3.626, 14.243], [6.298, 7.531, 7.136], [8.557, 4.046, 15.334], [6.224, 1.061, 24.193], [2.784, 0.319, 15.664], [4.786, 1.06, 22.667], [5.971, 4.818, 18.756], [10.042, 4.555, 22.663], [5.898, 9.809, 22.38], [8.669, 4.554, 24.131], [3.372, 6.315, 22.188], [10.036, 1.059, 22.664], [7.418, 8.244, 19.831], [4.784, 8.061, 22.673], [3.37, 9.813, 22.184], [7.371, 9.808, 23.765], [8.63, 2.8, 22.18], [3.301, 6.366, 20.049], [7.374, 6.308, 23.765], [7.375, 2.805, 23.763], [0.424, 4.248, 16.863], [2.167, 5.659, 15.587], [3.413, 8.065, 24.145], [3.548, 2.957, 19.802], [5.543, 7.818, 16.694], [8.624, 6.31, 22.18], [3.568, 9.623, 20.042], [0.781, 8.089, 18.776], [0.972, 8.06, 24.192], [9.824, 4.377, 20.567], [2.121, 6.31, 23.769], [8.529, 6.421, 20.055], [5.907, 2.808, 22.372], [6.537, 1.181, 17.1], [4.102, 1.459, 18.084], [8.165, 2.687, 20.138], [0.658, 2.807, 22.372], [6.23, 4.556, 24.193], [8.824, 9.846, 20.025], [5.339, 9.676, 18.704], [5.052, 9.863, 14.801], [2.123, 2.808, 23.766], [4.672, 5.261, 15.614], [4.57, 8.021, 20.605], [0.65, 6.31, 22.379], [6.644, 4.191, 16.983], [0.648, 9.811, 22.378], [3.735, 6.615, 16.761], [2.119, 9.811, 23.769], [8.665, 8.06, 24.135], [2.227, 9.841, 18.455], [6.423, 5.125, 14.808], [3.414, 1.06, 24.141], [3.38, 2.806, 22.184], [1.898, 1.048, 17.322], [5.899, 6.311, 22.381], [0.978, 4.557, 24.192], [10.035, 8.06, 22.665], [4.79, 4.557, 22.668], [2.077, 8.082, 20.311], [9.63, 1.155, 20.568], [7.622, 9.093, 17.26], [8.621, 9.81, 22.178], [4.785, 6.486, 18.595], [7.312, 0.703, 19.664], [6.225, 8.059, 24.195], [10.016, 9.586, 18.495], [4.621, 4.648, 20.539], [0.972, 1.063, 24.194], [10.545, 7.579, 16.314], [0.5, 4.065, 18.998], [9.905, 8.021, 20.526], [3.418, 4.559, 24.137], [8.664, 1.054, 24.138], [6.028, 7.252, 13.813], [10.104, 6.159, 18.715], [8.506, 8.228, 13.538], [7.156, 7.307, 12.086], [6.522, 8.22, 18.09], [7.381, 2.405, 12.067], [5.701, 8.175, 10.856], [2.283, 6.717, 18.176], [4.122, 4.018, 18.119], [6.076, 2.694, 19.302], [4.32, 1.023, 20.508], [7.687, 6.61, 15.515], [0.102, 1.313, 16.575], [5.815, 0.972, 18.613], [10.2, 5.65, 14.012], [0.979, 7.41, 14.483], [4.81, 2.834, 16.263], [7.03, 9.044, 14.793], [5.923, 3.095, 14.654], [2.712, 9.137, 13.538], [9.966, 6.65, 10.614], [3.036, 8.197, 15.742], [2.126, 4.635, 20.018], [9.116, 5.815, 16.62], [8.737, 2.196, 16.211]]}, "run_times": ["melt and quench of 2 cells with the learned potential PET-MAD, 64 runs (169 atoms): 2,076 to 7,426 s each on 4 vCPUs (AMD EPYC, Intel Xeon).", "r²SCAN relaxation, 126 runs (169 atoms): 527 to 4,284 s each on 16 vCPUs (AMD EPYC, Intel Xeon).", "HSE06 single point, 4 runs (169 atoms): 1,064 to 1,341 s each on 16 vCPUs (AMD EPYC, Intel Xeon).", "r²SCAN relaxation, with no result as it passed its time limit: 21,604 s on 16 vCPUs (Intel Xeon)."]}